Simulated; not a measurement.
{"series": "Wet etching by HF, with no further water molecules: Si–NHSiH₃, with NH₂ or F on the centre", "what_changes": "the number of F groups on the centre", "about": "These values are gathered from the members' own records, and the series may have further members that aren't given here. A pair of members is compared in the methods that have both. The methods disagree on it if two put it in opposite orders, each by more than any stated margin, and it's otherwise too close to tell if one is within that margin. Signs are counted likewise. A percentage is null where the mean size is within the margin. Agreement between methods doesn't show that they're right.", "quantities": [{"quantity": "the free-energy barrier at 25 °C, in kJ/mol, as the largest rise from the separate reactants, their complex or an intermediate", "methods_and_checks": ["Each cluster is a free molecule, whose name gives the bond that breaks after a dash, or as atoms 1 and 2 of its SMILES, and one step's rate isn't a film's etch rate. The functionals' values are def2-TZVPD single points by PySCF 2.15.1, in SMD water unless another continuum is named, on B3LYP-D4's structures, which a learned potential proposed, and with B3LYP-D4's vibrations. Any CCSD(T) is Psi4 1.11's DLPNO, with MP2's correction to the basis limit and ωB97M-V's solvation. The separate reactants are the cluster alone, and the etchant with its waters, each at 1 mol/L but for water, which is pure. Every method's barrier is along the path whose top is the lowest found by ωB97M-V, though it may start from a minimum beside that path, and every method's highest free energy is on that same path, which needn't be the lowest by the other methods. These calculations missed their check against measurements. ωB97M-V's barriers are 13 kJ/mol (17%) off on average for molecules in water, and order 49 of 53 clearly different pairs rightly, but its differences are about as far off as the measured ones are large. Against films' etch rates it's 27 kJ/mol (30%) off for Si, Ge and their compounds, and 44 (54%) too low for metals' oxides. It orders only 24 of 35 clear pairs of films rightly, and wrongly makes nitride faster than silica in dilute HF, and Ge slower than Si in H₂O₂."]}, {"quantity": "the path's highest free energy above the separate reactants at 25 °C, in kJ/mol", "methods_and_checks": ["Each cluster is a free molecule, whose name gives the bond that breaks after a dash, or as atoms 1 and 2 of its SMILES, and one step's rate isn't a film's etch rate. The functionals' values are def2-TZVPD single points by PySCF 2.15.1, in SMD water unless another continuum is named, on B3LYP-D4's structures, which a learned potential proposed, and with B3LYP-D4's vibrations. Any CCSD(T) is Psi4 1.11's DLPNO, with MP2's correction to the basis limit and ωB97M-V's solvation. The separate reactants are the cluster alone, and the etchant with its waters, each at 1 mol/L but for water, which is pure. Every method's barrier is along the path whose top is the lowest found by ωB97M-V, though it may start from a minimum beside that path, and every method's highest free energy is on that same path, which needn't be the lowest by the other methods. These calculations missed their check against measurements. ωB97M-V's barriers are 13 kJ/mol (17%) off on average for molecules in water, and order 49 of 53 clearly different pairs rightly, but its differences are about as far off as the measured ones are large. Against films' etch rates it's 27 kJ/mol (30%) off for Si, Ge and their compounds, and 44 (54%) too low for metals' oxides. It orders only 24 of 35 clear pairs of films rightly, and wrongly makes nitride faster than silica in dilute HF, and Ge slower than Si in H₂O₂."], "members": [{"member": "Si(NH₂)₂F–NHSiH₃", "ωB97M-V": 49.1, "PBE0-D3(BJ)": 47.7, "r²SCAN-D4": 41.3, "LC-ωPBE-D3(BJ)": 46.2, "CCSD(T)": 58.6, "ωB97M-V in C-PCM": 52.9}, {"member": "SiF₃–NHSiH₃", "ωB97M-V": 82.3, "PBE0-D3(BJ)": 79.2, "r²SCAN-D4": 71.3, "LC-ωPBE-D3(BJ)": 80.5, "CCSD(T)": 92.4, "ωB97M-V in C-PCM": 85.9}], "agreement": {"margin": 4.0, "all methods": {"on_each_member's_sign": {"agree": 2, "disagree": 0}, "on_each_pair's_order": {"agree": 1, "disagree": 0}}, "PBE0-D3(BJ) against ωB97M-V": {"on_each_member's_sign": {"agree": 2, "disagree": 0}, "on_each_pair's_order": {"agree": 1, "disagree": 0}, "mean_difference": -2.25, "mean_absolute_difference_as_percent_of_the_mean_size": 3.4, "mean_absolute_difference_in_changes_between_members_as_percent_of_their_mean_size": 5.1}, "r²SCAN-D4 against ωB97M-V": {"on_each_member's_sign": {"agree": 2, "disagree": 0}, "on_each_pair's_order": {"agree": 1, "disagree": 0}, "mean_difference": -9.4, "mean_absolute_difference_as_percent_of_the_mean_size": 14.3, "mean_absolute_difference_in_changes_between_members_as_percent_of_their_mean_size": 9.6}, "LC-ωPBE-D3(BJ) against ωB97M-V": {"on_each_member's_sign": {"agree": 2, "disagree": 0}, "on_each_pair's_order": {"agree": 1, "disagree": 0}, "mean_difference": -2.35, "mean_absolute_difference_as_percent_of_the_mean_size": 3.6, "mean_absolute_difference_in_changes_between_members_as_percent_of_their_mean_size": 3.3}, "CCSD(T) against ωB97M-V": {"on_each_member's_sign": {"agree": 2, "disagree": 0}, "on_each_pair's_order": {"agree": 1, "disagree": 0}, "mean_difference": 9.8, "mean_absolute_difference_as_percent_of_the_mean_size": 14.9, "mean_absolute_difference_in_changes_between_members_as_percent_of_their_mean_size": 1.8}, "ωB97M-V in C-PCM against ωB97M-V": {"on_each_member's_sign": {"agree": 2, "disagree": 0}, "on_each_pair's_order": {"agree": 1, "disagree": 0}, "mean_difference": 3.7, "mean_absolute_difference_as_percent_of_the_mean_size": 5.6, "mean_absolute_difference_in_changes_between_members_as_percent_of_their_mean_size": 0.6}}}, {"quantity": "the free energy of the whole reaction with the neutral reagent, between separate molecules with no explicit water at 25 °C, in kJ/mol", "methods_and_checks": ["Each cluster is a free molecule, whose name gives the bond that breaks after a dash, or as atoms 1 and 2 of its SMILES, and one step's rate isn't a film's etch rate. The functionals' values are def2-TZVPD single points by PySCF 2.15.1, in SMD water unless another continuum is named, on B3LYP-D4's structures, which a learned potential proposed, and with B3LYP-D4's vibrations. Any CCSD(T) is Psi4 1.11's DLPNO, with MP2's correction to the basis limit and ωB97M-V's solvation. The separate reactants are the cluster alone, and the etchant with its waters, each at 1 mol/L but for water, which is pure.", "Against eight measured equilibria, ωB97M-V's net reactions are 28 kJ/mol (109%) too favourable for the four in which HF replaces a borate's OH, and 6 (47%) off on average for the rest.", "Against the NBS tables (Wagman et al., J. Phys. Chem. Ref. Data 11, Suppl. 2, 1982), ωB97M-V in SMD hydrates a lone HF 14 kJ/mol (43%) too weakly, and a water 4 kJ/mol (16%) too strongly, which by itself makes the side with HF too high."], "members": [{"member": "Si(NH₂)₂F–NHSiH₃", "ωB97M-V": -77.1, "PBE0-D3(BJ)": -72.6, "r²SCAN-D4": -81.5, "LC-ωPBE-D3(BJ)": -72.2, "CCSD(T)": -76.4, "ωB97M-V in C-PCM": -78.3}, {"member": "SiF₃–NHSiH₃", "ωB97M-V": -42.2, "PBE0-D3(BJ)": -39.2, "r²SCAN-D4": -49.1, "LC-ωPBE-D3(BJ)": -36.0, "CCSD(T)": -45.0, "ωB97M-V in C-PCM": -45.2}], "agreement": {"margin": 4.0, "all methods": {"on_each_member's_sign": {"agree": 2, "disagree": 0}, "on_each_pair's_order": {"agree": 1, "disagree": 0}}, "PBE0-D3(BJ) against ωB97M-V": {"on_each_member's_sign": {"agree": 2, "disagree": 0}, "on_each_pair's_order": {"agree": 1, "disagree": 0}, "mean_difference": 3.75, "mean_absolute_difference_as_percent_of_the_mean_size": 6.3, "mean_absolute_difference_in_changes_between_members_as_percent_of_their_mean_size": 4.3}, "r²SCAN-D4 against ωB97M-V": {"on_each_member's_sign": {"agree": 2, "disagree": 0}, "on_each_pair's_order": {"agree": 1, "disagree": 0}, "mean_difference": -5.65, "mean_absolute_difference_as_percent_of_the_mean_size": 9.5, "mean_absolute_difference_in_changes_between_members_as_percent_of_their_mean_size": 7.2}, "LC-ωPBE-D3(BJ) against ωB97M-V": {"on_each_member's_sign": {"agree": 2, "disagree": 0}, "on_each_pair's_order": {"agree": 1, "disagree": 0}, "mean_difference": 5.55, "mean_absolute_difference_as_percent_of_the_mean_size": 9.3, "mean_absolute_difference_in_changes_between_members_as_percent_of_their_mean_size": 3.7}, "CCSD(T) against ωB97M-V": {"on_each_member's_sign": {"agree": 2, "disagree": 0}, "on_each_pair's_order": {"agree": 1, "disagree": 0}, "mean_difference": -1.05, "mean_absolute_difference_as_percent_of_the_mean_size": 2.9, "mean_absolute_difference_in_changes_between_members_as_percent_of_their_mean_size": 10.0}, "ωB97M-V in C-PCM against ωB97M-V": {"on_each_member's_sign": {"agree": 2, "disagree": 0}, "on_each_pair's_order": {"agree": 1, "disagree": 0}, "mean_difference": -2.1, "mean_absolute_difference_as_percent_of_the_mean_size": 3.5, "mean_absolute_difference_in_changes_between_members_as_percent_of_their_mean_size": 5.2}}}]}